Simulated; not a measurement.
{"formula": "Tl3CeY2Te6", "space_group": "C2/m", "property": "magnetic ground state among collinear orders", "method": {"name": "r²SCAN+rVV10", "program": "dft", "known_error": "On compounds of Ce, Yb and the actinides in our tests, it told rightly whether a magnet has a net moment or is an antiferromagnet in 29 of 41, and gave moments to 30 of 43 that have no magnetic order. Its competing phases and elements may have used any of our builds. Put on one zero, their energies agreed within 0.13 meV per atom in nine of ten, but about one magnetic run in fifty ended in another state."}, "notes": ["The moments are spins alone, and a site's is that within a sphere whose radius is about 0.4 of its atom's shortest bond.", "The values with spin–orbit coupling rest on a further run, with no atom moved and the spins started along c. All the others leave it out. A small change in Ce's spin doesn't show that the coupling matters little.", "r²SCAN leaves the 4f electron of trivalent Ce at the Fermi level, which can make an insulator a metal. A partly filled 4f shell has several states in r²SCAN, and a calculation can end in one that is up to 0.1 eV per atom above the lowest.", "The moment on Ce is the spin alone, without the orbital moment, which opposes the spin and is usually larger."], "caution": "Some of these results are doubtful; see the notes after them.", "values": {"magnetic_order": "antiferromagnetic", "kind_of_order_is_decided_in_this_method": false, "net_moment_μB_per_formula_unit": 0.0, "site_moments_μB": {"Ce": [1.05, -1.05]}, "with_spin_orbit": {"sizes_of_spin_moments_μB": {"Ce": 1.04}}, "without_it_on_the_same_k_points": {"sizes_of_spin_moments_μB": {"Ce": 1.05}}, "list_of_orders": [{"order": "the ground state's order (spins opposed in none of the Ce–Ce pairs at 7.75 Å and all at 8.47 Å)", "energy_meV_per_magnetic_atom": -0.2}, {"order": "parallel spins", "energy_meV_per_magnetic_atom": 0}, {"order": "spins opposed in all of the Ce–Ce pairs at 7.75 Å and all at 8.47 Å", "energy_meV_per_magnetic_atom": 0.2}, {"order": "spins opposed in half of the Ce–Ce pairs at 7.75 Å and none at 8.47 Å", "energy_meV_per_magnetic_atom": 0.3}]}, "structure": {"cell": {"a": 7.75, "b": 13.418, "c": 8.473, "beta": 107.75}, "sites": [["Tl", "2a", 0, 0, 0], ["Tl", "4g", 0, 0.3362, 0], ["Ce", "2d", 0, 0.5, 0.5], ["Y", "4h", 0, 0.1671, 0.5], ["Te", "4i", 0.2296, 0, 0.7163], ["Te", "8j", 0.2443, 0.3289, 0.7193]], "relaxed_in": "r²SCAN+rVV10", "starting_structure": "a calculated one from the Alexandria database"}, "ground_state": {"method": "r²SCAN+rVV10", "program": "dft", "energy_above_hull_meV_per_atom": 2}, "notes_on_the_results": {"notes": ["By their coarse meshes of k-points, the list's energies can be several meV off.", "The magnetic order is undecided, since the states that were compared may fill their orbitals differently. The values are for the one that ends lowest. Spins are parallel out to 7.75 Å, and opposed in all of the Ce–Ce pairs at 8.47 Å and in all at 9.58 Å. The spins form alternating (001) layers, 8.1 Å apart. With its spins parallel, the net moment is 1.00 μB per formula unit, which counts the spin outside the spheres too.", "This is the lowest state found from seven collinear starts. The list's distances and energies, per Ce, are from rougher runs with fewer k-points, on the structure relaxed from parallel spins. With the full k-points, and relaxed only where that promised a gain, this state lies 55 meV per Ce below parallel spins. Relaxing this order promised next to no gain, so its structure is the one to which the parallel start relaxed. The list leaves out further states, from +0.4 up.", "In our runs on such 4f spins, the parallel order and the best opposed one mostly lie within a few meV, so a difference this large probably comes from another filling of the 4f orbitals. So the order is in doubt.", "The spins lie far apart for so large a coupling. So the final difference probably comes from a distortion or a state that only one of the orders reached.", "Beside the open 4f shell of trivalent Ce, the gap in r²SCAN+rVV10 usually opens at the 4f levels, and one of this size was typically a third of HSE06's in our tests."]}}